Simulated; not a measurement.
{"formula": "K2SrCl4", "space_group": "Pbam", "property": "relaxed structure and formation energy", "method": {"name": "r²SCAN+rVV10", "program": "dft"}, "notes": ["A learned potential took the relaxation's first steps, and DFT finished it. No distortion of lower symmetry was looked for, except any that an order of spins or orbitals brings, so the crystal may be unstable against one.", "The hull is built from a list of measured and predicted phases of these elements, in the same method. Most of those were relaxed by a learned potential and then loosely by DFT, which in a few left the potential's cell as it was.", "A label such as Cl1 counts that element's sites, in the structure's order.", "The formation energy is relative to bcc K, fcc Sr (ferromagnetic in r²SCAN+rVV10, unlike the real metal; the moments lower that metal by about 8 meV per Sr atom) and Cl₂ molecules.", "The gap of a halide in r²SCAN+rVV10 is typically 25 to 35% too narrow, by our tests."], "values": {"formation_energy_eV_per_atom": -2.555, "energy_above_hull_meV_per_atom": 18, "cohesive_energy_eV_per_atom": 3.85, "band_gap_eV": 5.73, "gap_is_direct": true, "least_direct_gap_eV": 5.73, "density_g_per_cm3": 2.38, "volume_Å3_per_atom": 30.63, "magnetic_order": "none", "dimensions_of_bonding": 3, "is_polar": false, "nearest_neighbours_Å": {"Sr–Cl": 2.84, "K–Cl": 3.1}, "neighbours": {"K": "7 Cl at 3.10 to 3.59 Å", "Sr": "6 Cl (2 at 2.84 and 4 at 2.92 Å) [SrCl₆ octahedron, angles 81 to 99°]", "Cl1": "2 Sr at 2.92 Å and 3 K (1 at 3.16, 1 at 3.24 and 1 at 3.59 Å)", "Cl2": "1 Sr at 2.84 Å and 4 K (2 at 3.10 and 2 at 3.11 Å)"}, "lowest_mixture_of_other_formulas": [{"formula": "KSr2Cl5", "space_group": "P2_1/c", "share_of_atoms": 0.571, "formation_energy_eV_per_atom": -2.785, "structure_is_from": "the Materials Project"}, {"formula": "KCl", "space_group": "Fm-3m", "share_of_atoms": 0.429, "formation_energy_eV_per_atom": -2.288, "structure_is_from": "the Materials Project"}], "energy_above_that_mixture_meV_per_atom": 18}, "structure": {"cell": {"a": 7.689, "b": 12.565, "c": 4.438}, "sites": [["K", "4g", 0.0786, 0.3165, 0], ["Sr", "2b", 0, 0, 0.5], ["Cl", "4g", 0.2336, 0.0474, 0], ["Cl", "4h", 0.1426, 0.7913, 0.5]], "relaxed_in": "r²SCAN+rVV10", "before_relaxation": {"source": "a calculated one from the Alexandria database", "space_group": "Pbam", "cell": {"a": 7.798, "b": 13.207, "c": 4.475}, "sites": [["K", "4g", 0.0748, 0.3181, 0], ["Sr", "2b", 0, 0, 0.5], ["Cl", "4g", 0.2343, 0.0435, 0], ["Cl", "4h", 0.1383, 0.7978, 0.5]]}}, "notes_on_the_results": {"notes": ["Through its 6 Cl, Sr shares edges with 2 Sr. That count leaves out K.", "Another structure of this formula, one from the Materials Project in space group Cc, lies 7 meV per atom below the crystal. That structure has a formation energy of −2.561 eV per atom and 26.6 Å³ per atom, and is listed with 14 atoms in its primitive cell. On its own mesh of k-points, that structure's gap is 6.0 eV in r²SCAN+rVV10.", "The relaxed crystal is itself among the listed phases, one from Alexandria.", "No moments survive from a start with parallel spins.", "The band gap is direct, at Γ."], "on_the_method": {"known_error": "On compounds with a large volume per atom in our tests, it missed measured formation enthalpies by 0.06 eV per atom and volumes by 1.7% on average. Its competing phases and elements may have used any of our builds. Put on one zero, their energies agreed within 0.13 meV per atom in nine of ten, but about one magnetic run in fifty ended in another state."}}, "run_times": {"relaxation_and_ground_state": ["The learned potential PET-MAD, first guess at the structure, which DFT may not use (14 atoms): 11 s on 4 vCPUs (Intel Xeon).", "r²SCAN+rVV10 single point (14 atoms, 30 k-points, spin-polarised): 27 s on 4 vCPUs (Intel Xeon).", "r²SCAN+rVV10 single point (14 atoms, 135 k-points): 9 s on 16 vCPUs (Intel Xeon).", "r²SCAN+rVV10 relaxation (14 atoms, 30 k-points, 5 steps): 10 s on 16 vCPUs (Intel Xeon).", "r²SCAN+rVV10 single point with band energies (14 atoms, 30 k-points, bands at 48 k-points): 11 s on 16 vCPUs (Intel Xeon).", "r²SCAN+rVV10 single point with band energies (14 atoms, 30 k-points, bands at 4 k-points): 11 s on 4 vCPUs (Intel Xeon).", "Together these used 11 vCPU-minutes."]}}